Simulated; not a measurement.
{"formula": "Ti2TeS2", "space_group": "P2_1/m", "property": "a calculation that gave no result", "of": {"calculation": "magnetocrystalline anisotropy", "settings": {"functional": "r2SCAN", "self-consistent": false}}, "method": {"name": "magnetocrystalline anisotropy, for the crystal as relaxed in r²SCAN", "program": "dft"}, "notes": ["The remaining notes are on the crystal's structure and ground state.", "Without a U, r²SCAN can turn an insulating sulfide or selenide with moments into a metal, as r²SCAN did GaV₄S₈ in our tests, though most such metals had no gap in HSE06 either.", "r²SCAN can give a metal moments that are too large, or that the real one lacks, and can choose the wrong order."], "caution": "The crystal's structure or ground state is in some doubt; see the notes after the results.", "structure": {"cell": {"a": 6.581, "b": 3.672, "c": 9.475, "beta": 108.64}, "sites": [["Ti", "2e", 0.1302, 0.25, 0.1382], ["Ti", "2e", 0.3159, 0.25, 0.5093], ["Te", "2e", -0.0044, 0.25, 0.6681], ["S", "2e", 0.5015, 0.25, 0.3303], ["S", "2e", 0.7624, 0.25, 0.9806]], "relaxed_in": "r²SCAN", "starting_structure": "a calculated one from the Open Quantum Materials Database"}, "ground_state": {"method": "r²SCAN", "program": "dft", "energy_above_hull_meV_per_atom": 53, "magnetic_order": "ferrimagnetic", "kind_of_order_is_decided_in_this_method": false}, "notes_on_the_results": {"notes": ["The anisotropy is not settled, since the spins' response to spin–orbit coupling could not be solved.", "The remaining notes are on the crystal's structure and ground state.", "The magnetic order is undecided, since the lowest states are too close to rank with confidence."]}, "run_times": {"this_calculation": ["r²SCAN single point with force-theorem magnetic anisotropy, stopped by an error (10 atoms, 180 k-points, spin-polarised): 51 s on 16 vCPUs (Intel Xeon)."]}}